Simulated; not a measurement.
{"formula": "Zr6Co2Rh", "space_group": "Immm", "property": "optical response and colour of a metal", "method": {"name": "r²SCAN", "program": "dft", "known_error": "In our tests on 21 metals, its reflectance near 633 nm missed the measured one by 4 percentage points in the median, but by 19 to 28 in copper, TiN and AuAl₂, and in an earlier test by 38 in VN."}, "notes": ["The spectrum is that of independent particles, without local fields or spin–orbit coupling. The free electrons' damping isn't calculated, but taken as 0.1 eV. The transitions between bands are smeared by 0.1 eV, and their lifetimes, which would smooth peaks and dips, are left out.", "A reflectance is a flat surface's at normal incidence, and the colour is that of its mirror reflection in daylight. They and ε are means over polarisations. The film is free-standing and has that mean ε, and the sunlight is AM1.5G. The sphere is far smaller than the wavelength, and a value for a range is a mean over photon energy.", "The lowest plasmon is taken as the first energy at which ε₁ rises through zero with an ε₂ under 2, or under 5 if that zero is sharp. The strongest peak of energy loss can lie far higher. Over 8 eV ε₁ often grazes zero, so the plasmon can be many eV wide, and another zero could have counted. Its energy hasn't been tested against measurement.", "The remaining notes are on the crystal's structure and ground state.", "r²SCAN puts the magnetic metals Cr, Fe and Co too low in energy beside many of their compounds, so one that has been made can seem unstable, most of all where that element is among its competing phases."], "values": {"unscreened_plasma_energy_of_free_electrons_eV": 2.04, "least_unscreened_plasma_energy_over_polarisations_eV": 1.78, "polarisation_of_plasmon_and_onset": "along c", "lowest_plasmon_eV": 16.62, "interband_onset_eV": null, "reflectance_percent": {"450 nm": 55, "550 nm": 57, "633 nm": 59, "650 nm": 59}, "permittivity_at_633_nm": {"ε1": -0.27, "ε2": 27}, "interband_ε2": {"0.5 eV": 65, "0.75 eV": 57, "1 eV": 45, "1.25 eV": 41, "1.5 eV": 35, "2 eV": 26, "3 eV": 18, "5 eV": 10}, "plasmonic_quality_−ε1/ε2_at_633_nm": 0.01, "colour_CIELAB": {"L*": 80, "a*": 1, "b*": 2, "C*": 2}, "sunlight_absorbed_by_an_opaque_piece_percent": 40, "daylight_through_a_10_nm_film_percent": 18, "width_of_hyperbolic_range_eV": 0.0, "absorption_of_a_small_sphere_in_water_um2_per_um3": {"400 to 700 nm": 12, "700 to 1350 nm": 3.9}, "mean_interband_ε2_from_800_to_2500_nm": 47}, "structure": {"cell": {"a": 8.322, "b": 8.772, "c": 9.397}, "sites": [["Zr", "8l", 0, 0.2982, 0.2181], ["Zr", "8m", 0.2101, 0, 0.1706], ["Zr", "8n", 0.3047, 0.3161, 0], ["Co", "4g", 0, 0.1475, 0], ["Co", "4i", 0, 0, 0.363], ["Rh", "2b", 0, 0.5, 0.5], ["Rh", "2d", 0.5, 0, 0.5]], "relaxed_in": "r²SCAN", "starting_structure": "a calculated one from the Alexandria database"}, "ground_state": {"method": "r²SCAN", "program": "dft", "energy_above_hull_meV_per_atom": 48, "magnetic_order": "none"}, "notes_on_the_results": {"notes": ["The free electrons' plasma energy is 2.04 eV (2.0 along a, 1.8 along b and 2.3 along c). The plasmon is given for light polarised along c, where the crystal conducts best. That polarisation's ε₁ first rises through zero at 0.48 eV, but with an ε₂ of 78 that is too damped to count as a plasmon. The lowest zero that is sharp, or has little loss, is the plasmon at 16.62 eV.", "For light polarised along c, the ε₂ of the transitions between bands is already over 1 at 0.3 eV, the lowest energy that is looked at, so no onset is given. A clear window, in which it stays under 1 just above the plasmon, is looked for only where the plasmon lies under 5 eV.", "At 633 nm, by axis, ε is 2.5 + 25i along a, 2.3 + 27i along b and −5.7 + 29i along c. Depending on the polarisation, it reflects 56% along a, 57% along b and 63% along c, a contrast of 7 points.", "The absorption of a small sphere of it in water has no strong, clear peak between 0.5 and 5 eV, but rises to 53 μm² per μm³ by 5 eV. The sphere's plasmon needs ε₁ near −3.5 and a small ε₂.", "From 1.07 eV to 2.70 eV, ε₁ is negative for one polarisation and positive for another, and that is the widest of several such stretches. But to count as hyperbolic it has to be larger in size than ε₂ in both, and no such range is 0.05 eV wide. Within that stretch it comes nearest at 1.84 eV, where ε is 3.8 + 25i along a, 3.2 + 28i along b and −4.8 + 32i along c."]}, "run_times": {"this_property": ["r²SCAN single point with independent-particle optics (18 atoms, 192 k-points, 48-point k-mesh for the optics, 314 bands, k·p interpolation between the k-points): 69 s on 16 vCPUs (Intel Xeon)."]}}